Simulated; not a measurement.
{"series": "6 layers of WSe₂", "what_changes": "the stacking", "about": "These values are gathered from the members' own records, and the series may have further members that aren't given here. A pair of members is compared in the methods that have both. The methods disagree on it if two put it in opposite orders, each by more than any stated margin, and it's otherwise too close to tell if one is within that margin. Signs are counted likewise. A percentage is null where the mean size is within the margin. Agreement between methods doesn't show that they're right.", "quantities": [{"quantity": "the potential's step, in mV", "methods_and_checks": ["Plane-wave PAW DFT in VASP, for free-standing layers with static nuclei, each in its method's own structure. Any values in HSE06 or the RPA are instead single points on the r²SCAN+rVV10 structures. Each layer's type of structure is assumed, and it may never have been made in that form. A stacking's letters are its planes' sites from the bottom, with capitals for the anions and a space between layers. A step is the electrostatic potential in the vacuum above less that below. r²SCAN+rVV10's steps are 10% off measured ones in bilayers and 20% in thicker stacks, for BN and dichalcogenides. It puts MoS₂'s above those of WS₂, MoSe₂ and WSe₂, where the one study of all four puts it lowest. Binding energies and gaps weren't checked against measurements. "], "members": [{"member": "AbA BcB AbA BcB AbA BcB", "r²SCAN+rVV10": -47.4, "LDA": -67.8, "HSE06-D3(BJ)": -44.6}, {"member": "AbA BcB AbA BcB CaC AbA", "r²SCAN+rVV10": -145.3, "LDA": -199.3, "HSE06-D3(BJ)": -136.7}, {"member": "AbA BcB AbA BcB CaC BcB", "r²SCAN+rVV10": -49.2, "LDA": -65.5, "HSE06-D3(BJ)": -46.5}, {"member": "AbA BcB AbA CaC AbA BcB", "r²SCAN+rVV10": -47.4, "LDA": -68.3, "HSE06-D3(BJ)": -44.6}, {"member": "AbA BcB AbA CaC BcB CaC", "r²SCAN+rVV10": 51.0, "LDA": 63.0, "HSE06-D3(BJ)": 48.4}, {"member": "AbA BcB CaC AbA BcB AbA", "r²SCAN+rVV10": -146.8, "LDA": -196.7, "HSE06-D3(BJ)": -138.3}, {"member": "AbA BcB CaC AbA BcB CaC", "r²SCAN+rVV10": -244.8, "LDA": -330.4, "HSE06-D3(BJ)": -230.7}, {"member": "AbA BcB CaC AbA CaC AbA", "r²SCAN+rVV10": -145.3, "LDA": -199.1, "HSE06-D3(BJ)": -136.7}, {"member": "AbA BcB CaC AbA CaC BcB", "r²SCAN+rVV10": -49.2, "LDA": -65.4, "HSE06-D3(BJ)": -46.4}, {"member": "AbA BcB CaC BcB AbA BcB", "r²SCAN+rVV10": -49.1, "LDA": -68.3, "HSE06-D3(BJ)": -46.2}, {"member": "AbA BcB CaC BcB CaC AbA", "r²SCAN+rVV10": -145.7, "LDA": -199.7, "HSE06-D3(BJ)": -137.3}, {"member": "AbA BcB CaC BcB CaC BcB", "r²SCAN+rVV10": -49.0, "LDA": -65.9, "HSE06-D3(BJ)": -46.3}, {"member": "AbA CaC AbA BcB AbA BcB", "r²SCAN+rVV10": -48.9, "LDA": -65.5, "HSE06-D3(BJ)": -46.3}, {"member": "AbA CaC AbA BcB CaC AbA", "r²SCAN+rVV10": -146.6, "LDA": -196.9, "HSE06-D3(BJ)": -138.3}, {"member": "AbA CaC AbA CaC AbA BcB", "r²SCAN+rVV10": -49.2, "LDA": -65.9, "HSE06-D3(BJ)": -46.5}, {"member": "AbA CaC BcB CaC AbA BcB", "r²SCAN+rVV10": -49.3, "LDA": -65.4, "HSE06-D3(BJ)": -46.6}], "agreement": {"margin": 2.0, "all methods": {"on_each_member's_sign": {"agree": 16, "disagree": 0}, "on_each_pair's_order": {"agree": 74, "disagree": 0, "too_close_to_tell": 46}}, "LDA against r²SCAN+rVV10": {"on_each_member's_sign": {"agree": 16, "disagree": 0}, "on_each_pair's_order": {"agree": 74, "disagree": 0, "too_close_to_tell": 46}, "mean_difference": -30.9, "mean_absolute_difference_as_percent_of_the_mean_size": 35.4, "mean_absolute_difference_in_changes_between_members_as_percent_of_their_mean_size": 35.3}, "HSE06-D3(BJ) against r²SCAN+rVV10": {"on_each_member's_sign": {"agree": 16, "disagree": 0}, "on_each_pair's_order": {"agree": 74, "disagree": 0, "too_close_to_tell": 46}, "mean_difference": 4.91, "mean_absolute_difference_as_percent_of_the_mean_size": 5.7, "mean_absolute_difference_in_changes_between_members_as_percent_of_their_mean_size": 5.8}}}, {"quantity": "the binding energy per interface, in meV/Å²"}, {"quantity": "the gap, in eV", "methods_and_checks": ["Plane-wave PAW DFT in VASP, for free-standing layers with static nuclei, each in its method's own structure. Any values in HSE06 or the RPA are instead single points on the r²SCAN+rVV10 structures. Each layer's type of structure is assumed, and it may never have been made in that form. A stacking's letters are its planes' sites from the bottom, with capitals for the anions and a space between layers. A step is the electrostatic potential in the vacuum above less that below. r²SCAN+rVV10's steps are 10% off measured ones in bilayers and 20% in thicker stacks, for BN and dichalcogenides. It puts MoS₂'s above those of WS₂, MoSe₂ and WSe₂, where the one study of all four puts it lowest. Binding energies and gaps weren't checked against measurements. "], "members": [{"member": "AbA BcB AbA BcB AbA BcB", "r²SCAN+rVV10": 1.225, "LDA": 0.958, "HSE06": 1.615}, {"member": "AbA BcB AbA BcB CaC AbA", "r²SCAN+rVV10": 1.206, "LDA": 0.917, "HSE06": 1.6}, {"member": "AbA BcB AbA BcB CaC BcB", "r²SCAN+rVV10": 1.213, "LDA": 0.936, "HSE06": 1.605}, {"member": "AbA BcB AbA CaC AbA BcB", "r²SCAN+rVV10": 1.216, "LDA": 0.94, "HSE06": 1.608}, {"member": "AbA BcB AbA CaC BcB CaC", "r²SCAN+rVV10": 1.186, "LDA": 0.895, "HSE06": 1.581}, {"member": "AbA BcB CaC AbA BcB AbA", "r²SCAN+rVV10": 1.177, "LDA": 0.876, "HSE06": 1.574}, {"member": "AbA BcB CaC AbA BcB CaC", "r²SCAN+rVV10": 1.164, "LDA": 0.856, "HSE06": 1.563}, {"member": "AbA BcB CaC AbA CaC AbA", "r²SCAN+rVV10": 1.205, "LDA": 0.922, "HSE06": 1.598}, {"member": "AbA BcB CaC AbA CaC BcB", "r²SCAN+rVV10": 1.207, "LDA": 0.926, "HSE06": 1.6}, {"member": "AbA BcB CaC BcB AbA BcB", "r²SCAN+rVV10": 1.215, "LDA": 0.94, "HSE06": 1.606}, {"member": "AbA BcB CaC BcB CaC AbA", "r²SCAN+rVV10": 1.22, "LDA": 0.945, "HSE06": 1.611}, {"member": "AbA BcB CaC BcB CaC BcB", "r²SCAN+rVV10": 1.223, "LDA": 0.953, "HSE06": 1.613}, {"member": "AbA CaC AbA BcB AbA BcB", "r²SCAN+rVV10": 1.214, "LDA": 0.937, "HSE06": 1.606}, {"member": "AbA CaC AbA BcB CaC AbA", "r²SCAN+rVV10": 1.178, "LDA": 0.874, "HSE06": 1.576}, {"member": "AbA CaC AbA CaC AbA BcB", "r²SCAN+rVV10": 1.223, "LDA": 0.952, "HSE06": 1.613}, {"member": "AbA CaC BcB CaC AbA BcB", "r²SCAN+rVV10": 1.206, "LDA": 0.923, "HSE06": 1.599}], "agreement": {"margin": 0.01, "all methods": {"on_each_member's_sign": {"agree": 16, "disagree": 0}, "on_each_pair's_order": {"agree": 60, "disagree": 0, "too_close_to_tell": 60}}, "LDA against r²SCAN+rVV10": {"on_each_member's_sign": {"agree": 16, "disagree": 0}, "on_each_pair's_order": {"agree": 70, "disagree": 0, "too_close_to_tell": 50}, "mean_difference": -0.283, "mean_absolute_difference_as_percent_of_the_mean_size": 23.5, "mean_absolute_difference_in_changes_between_members_as_percent_of_their_mean_size": 68.4}, "HSE06 against r²SCAN+rVV10": {"on_each_member's_sign": {"agree": 16, "disagree": 0}, "on_each_pair's_order": {"agree": 67, "disagree": 0, "too_close_to_tell": 53}, "mean_difference": 0.393, "mean_absolute_difference_as_percent_of_the_mean_size": 32.6, "mean_absolute_difference_in_changes_between_members_as_percent_of_their_mean_size": 15.5}}}]}